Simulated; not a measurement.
{"formula": "CsPd2Hg", "space_group": "R-3m", "property": "orbital make-up of the electronic states", "method": {"name": "r²SCAN, with Löwdin's projections of the states", "program": "our DFT code", "known_error": "In our tests on 61 crystals, our DFT code and VASP agreed within 0.05 eV on a centre and 1 point on a share nine times in ten, but another choice of orbitals often changes a share by 10 to 60% of itself, and typically moves a centre by 0.1 eV, or by 0.3 for an early metal's d and 0.7 for a metal's p."}, "notes": ["Our DFT code projects the states on free atoms' orbitals, made orthogonal by Löwdin's method, and our own script averages over energy, so counts and shares are approximate.", "A shell's centre is the mean energy of the middle 80% of its filled states, over all its element's atoms, and its marks are the means around their 10% and 90% points. Its count includes its share of the bonds, so a formally empty shell has one too.", "Energies are from the Fermi level, and states are counted down to −12 eV, or −17 for Cs 5p and Hg 5d. A shell may have gaps between its marks, so its centre is a mean and needn't be a level. Weight in a distant band can pull a mark far out, and the centre too.", "Densities of states are of both spins, and are converged to about 5%, except beside narrow peaks and in dips. Those at the Fermi level are averaged over about 0.1 eV, so beside a steep edge they take in its tail.", "The empty d shell of Cs isn't projected on, though those of Ca, Sr and Ba are. So the other atoms' figures take in part of that weight, and can read up to about a fifth higher than they would beside one of those three.", "These states are calculated without spin–orbit coupling, which would split Cs 5p and Hg 5d."], "caution": "Some of these results are doubtful; see the notes after them.", "values": {"filled_shells": {"Cs 5p": {"electrons_per_atom": 6.0, "centre_eV": -9.8, "lower_mark_eV": -10.0, "upper_mark_eV": -9.6}, "Pd 4d": {"electrons_per_atom": 9.6, "centre_eV": -2.16, "lower_mark_eV": -3.7, "upper_mark_eV": -1.1}, "Hg 5d": {"electrons_per_atom": 9.9, "centre_eV": -7.42, "lower_mark_eV": -7.7, "upper_mark_eV": -6.5}}, "states_at_the_fermi_level_per_eV_per_atom": 0.28, "mean_states_per_eV_per_atom_in_ranges_from_the_fermi_level": {"−1.5 to 0 eV": 0.99, "−0.3 to 0 eV": 0.3, "0 to 0.3 eV": 0.29, "0 to 1.5 eV": 0.35}, "shares_at_the_fermi_level_percent": {"Pd 4d": 37, "Hg 5d": 1, "the rest": 61}, "states_at_the_fermi_level_per_eV_per_atom_of_its_element": {"Pd 4d": 0.21, "Hg 5d": 0.017}}, "structure": {"cell": {"a": 4.714, "c": 18.668}, "sites": [["Cs", "3a", 0, 0, 0], ["Pd", "6c", 0, 0, 0.1753], ["Hg", "3b", 0, 0, 0.5]], "relaxed_in": "r²SCAN", "starting_structure": "a calculated one from the Alexandria database"}, "ground_state": {"method": "r²SCAN", "program": "our DFT code", "energy_above_hull_meV_per_atom": 0, "magnetic_order": "none"}, "notes_on_the_results": {"notes": ["Within 1.5 eV of the Fermi level the density of states, per eV and atom and averaged over about 0.1 eV, is highest (3.69) at the lower end of that range. Within 1.5 eV of the Fermi level it is lowest (0.28) at the Fermi level.", "The rest of the states lies in shells that aren't named, such as most elements' outer s, or in no orbital, as between the atoms. At the Fermi level it is so large that the named shells are a poor description. Most metals' empty p shells aren't projected on, so their neighbours' counts and shares take in part of that weight."]}, "run_times": {"this_property": ["Our DFT code, r²SCAN single point with density of states (4 atoms, 9×9×9 k-mesh, 17×17×17 k-mesh for the density of states): 7 s on 16 vCPUs (AMD EPYC)."]}}